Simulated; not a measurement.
{"formula": "Hg2CdO2(SeO4)", "space_group": "P-1", "property": "relaxed structure and formation energy", "method": {"name": "r²SCAN", "program": "dft", "known_error": "On oxides and halides in our tests, it missed measured formation enthalpies by 0.07 eV per atom and volumes by 1% on average. Its competing phases and elements may have used any of our builds. Put on one zero, their energies agreed within 0.13 meV per atom in nine of ten, but about one magnetic run in fifty ended in another state."}, "notes": ["A learned potential took the relaxation's first steps, and DFT finished it. No distortion of lower symmetry was looked for, except any that an order of spins or orbitals brings, so the crystal may be unstable against one.", "The values with spin–orbit coupling rest on a further run, with no atom moved. All the others leave it out.", "The hull is built from a list of measured and predicted phases of these elements, in the same method. Most of those were relaxed by a learned potential and then loosely by DFT, which in a few left the potential's cell as it was.", "A label such as Hg1 counts that element's sites, in the structure's order.", "The gap of an oxide of Zn, Cd, In or tetravalent Sn in r²SCAN is often half the real one."], "values": {"formation_energy_eV_per_atom": -0.783, "energy_above_hull_meV_per_atom": 0, "cohesive_energy_eV_per_atom": 2.94, "band_gap_eV": 1.56, "gap_is_direct": false, "least_direct_gap_eV": 1.63, "density_g_per_cm3": 7.35, "volume_Å3_per_atom": 15.55, "magnetic_order": "none", "formation_energy_with_spin_orbit_eV_per_atom": -0.781, "band_gap_with_spin_orbit_eV": 1.57, "least_direct_gap_with_spin_orbit_eV": 1.64, "dimensions_of_bonding": 3, "is_polar": false, "nearest_neighbours_Å": {"Se–O": 1.63, "Hg–O": 2.01, "Cd–O": 2.25}, "neighbours": {"Hg1": "4 O (2 at 2.01 to 2.04 and 2 at 2.74 to 2.87 Å, the nearest two 173° apart) [HgO₄, with angles of 86 to 173°; 1 more O at 3.06 Å]", "Hg2": "6 O (2 at 2.03 to 2.06 and 4 at 2.64 to 2.90 Å, the nearest two 174° apart) [1 more O at 3.37 Å]", "Cd": "6 O at 2.25 to 2.42 Å [CdO₆ octahedron, angles 80 to 101°]", "Se": "4 O (1 at 1.63, 2 at 1.65 and 1 at 1.66 Å) [SeO₄ tetrahedron, angles 106 to 113°]", "O1, O3 and O5": "1 Se at 1.65 to 1.66 Å, 1 Cd at 2.26 to 2.30 Å (Se–O–Cd 126 to 130°) and 1 Hg at 2.75 to 2.87 Å", "O2": "2 Hg at 2.01 and 2.03 Å (117° apart) and 1 Cd at 2.25 Å", "O4": "1 Se at 1.63 Å and 2 Hg at 2.64 and 2.74 Å", "O6": "2 Hg at 2.04 and 2.06 Å (116° apart) and 2 Cd at 2.31 and 2.42 Å"}, "shortest_distances_of_other_pairs_Å": {"Hg–Hg": 3.43, "Hg–Cd": 3.53, "Cd–Cd": 3.63}, "lowest_mixture_of_other_formulas": [{"formula": "CdSeO4", "space_group": "Cmcm", "share_of_atoms": 0.6, "formation_energy_eV_per_atom": -0.992, "structure_is_from": "the Materials Project"}, {"formula": "HgO", "space_group": "Pnma", "share_of_atoms": 0.4, "formation_energy_eV_per_atom": -0.403, "structure_is_from": "the Materials Project"}], "energy_above_that_mixture_meV_per_atom": -26}, "measured": ["Measured at an unlisted temperature: a = 6.910 Å, b = 7.179 Å, c = 7.456 Å, α = 74.59°, β = 68.23° and γ = 63.89° (Zeitschrift für Naturforschung B 59, 281, 2004; COD 7222688). The relaxed volume is 1.6% larger. In the measured cell, the relaxed fractional coordinates put every atom within 0.05 Å of its measured place.", "Measured: volume 15.30 Å³/atom (diffraction)."], "structure": {"cell": {"a": 6.917, "b": 7.197, "c": 7.535, "alpha": 74.8, "beta": 68.01, "gamma": 64.23}, "sites": [["Hg", "2i", 0.1555, 0.3569, 0.2951], ["Hg", "2i", 0.3421, 0.6407, 0.7048], ["Cd", "2i", 0.3336, 0.1364, 0.7119], ["Se", "2i", 0.2026, 0.8683, 0.185], ["O", "2i", 0.0595, 0.0735, 0.6707], ["O", "2i", 0.1505, 0.4784, 0.7403], ["O", "2i", 0.2249, 0.081, 0.0437], ["O", "2i", 0.2746, 0.6776, 0.0651], ["O", "2i", 0.3644, 0.793, 0.3261], ["O", "2i", 0.4493, 0.1989, 0.3628]], "relaxed_in": "r²SCAN", "before_relaxation": {"source": "a measured one from the Crystallography Open Database", "space_group": "P-1", "cell": {"a": 6.91, "b": 7.179, "c": 7.456, "alpha": 74.59, "beta": 68.23, "gamma": 63.89}, "sites": [["Hg", "2i", 0.156, 0.3559, 0.2899], ["Hg", "2i", 0.3418, 0.6409, 0.7095], ["Cd", "2i", 0.3341, 0.1377, 0.7114], ["Se", "2i", 0.2016, 0.8664, 0.1884], ["O", "2i", 0.0575, 0.0783, 0.6681], ["O", "2i", 0.1538, 0.4786, 0.7406], ["O", "2i", 0.2204, 0.078, 0.0463], ["O", "2i", 0.2797, 0.6756, 0.0689], ["O", "2i", 0.3623, 0.7943, 0.3312], ["O", "2i", 0.4489, 0.1992, 0.3597]]}}, "notes_on_the_results": {"notes": ["Through its 4 O, Hg1 shares corners with 3 Hg (Hg–O–Hg 108 to 117°), 4 Cd and 2 Se. Through its 6 O, Hg2 shares edges with 1 Hg and 3 Cd, and corners with 3 Hg (Hg–O–Hg 108 to 117°) and 4 Se. Through its 6 O, Cd shares edges with 3 Hg and 1 Cd, and corners with 4 Hg and 3 Se. Through its 4 O, Se shares corners with 6 Hg and 3 Cd.", "The formation energy is relative to solid Hg, hcp Cd, trigonal Se and O₂ molecules.", "Another structure of this formula, one from the Materials Project in space group P-1 too but with its atoms arranged differently, lies 7 meV per atom above the crystal.", "The relaxed crystal is itself among the listed phases, one from the Materials Project, and the Materials Project or the COD lists a sample in its space group.", "No moments survive from a start with parallel spins.", "The band gap is indirect, from the zone-boundary point k = (0, 0, 0.5) to Γ. The least direct gap lies at Γ. Here k is in the reciprocal axes of the conventional cell."]}, "run_times": {"relaxation_and_ground_state": ["r²SCAN single point, 2 runs (20 atoms): 10 s (36 k-points, spin-polarised) and 18 s (150 k-points) on 16 vCPUs (AMD EPYC).", "r²SCAN single point (20 atoms, 3×3×3 k-mesh): 19 s on 4 vCPUs (AMD EPYC).", "r²SCAN relaxation (20 atoms, 36 k-points, 6 steps): 13 s on 16 vCPUs (AMD EPYC).", "r²SCAN single point with band energies, 2 runs (20 atoms, 36 k-points): 12 s (bands at 29 k-points) and 21 s (bands at 124 k-points) on 16 vCPUs (AMD EPYC).", "r²SCAN+SOC single point with band energies (20 atoms, 3×3×3 k-mesh, bands at 14 k-points): 24 s on 16 vCPUs (AMD EPYC).", "Together these used 27 vCPU-minutes."]}}